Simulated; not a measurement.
{"formula": "SnS2", "space_group": "P-3m1", "property": "how the gap and the moments change with volume and pressure", "method": {"name": "a calculation under pressure, starting from the crystal as relaxed in revPBE+D3", "program": "our DFT code", "run_in": "revPBE+D3", "as_run": ["Our DFT code calculated the response to pressure, in revPBE+D3."], "in_general": "The crystal is held at 2% less and more volume, or 1% if its gap is narrow, with its shape and atoms relaxed, in the ground state's own method and magnetic order. The gap is that method's own, and not a hybrid's. No slope counts where the two sides differ widely, as when another band edge or spin state takes over. Our DFT code or VASP gives each cell's forces, stress, moments and levels. Our DFT code relaxes the atoms, and our own scripts do so for VASP, whose stress they correct for its cutoff. They also choose the cells and take differences."}, "structure": {"cell": {"a": 3.655, "c": 5.62}, "sites": [["Sn", "1a", 0, 0, 0], ["S", "2d", "1/3", "2/3", 0.263]], "relaxed_in": "revPBE+D3", "starting_structure": "a measured one from the Crystallography Open Database"}, "values": {"gap's_slope_with_the_logarithm_of_the_volume_in_eV": 3.99, "gap's_slope_with_pressure_in_meV_per_GPa": -109.3, "least_direct_gap's_slope_with_the_logarithm_of_the_volume_in_eV": 2.29, "growth_of_the_moments_for_1%_more_volume_in_%": null, "bulk_modulus_under_hydrostatic_pressure_in_GPa": 36}, "notes_on_the_results": {"notes": ["Our DFT code calculated the response to pressure, in revPBE+D3.", "Under pressure: with 2% less and more volume (steps of 0.02 in ln V), and the shape and atoms relaxed, the pressure changes by +0.80 and −0.66 GPa, which is a bulk modulus of 36.5 GPa. Each 1% of volume changes a by 0.13% and c by 0.74%.", "The revPBE+D3 gap changes by −80 meV when squeezed and by +80 meV when stretched, so dE/d ln V is 3.99 eV and dE/dP is −109.3 meV per GPa.", "The least direct gap changes by −46 meV when squeezed and by +46 meV when stretched, so its dE/d ln V is 2.29 eV and its dE/dP is −62.8 meV per GPa."]}, "run_times": {"this_calculation": ["Our DFT code, revPBE+D3 relaxation in a fixed cell, 5 runs (3 atoms, 700 k-points): from 2 s (1 step) to 5 s (3 steps) on 4 vCPUs (Intel Xeon), summing to 18 s.", "Our DFT code, revPBE+D3 single point with band energies, 3 runs (3 atoms, 196 k-points): from 2 s (bands at 64 k-points) to 2 s (bands at 67 k-points) on 4 vCPUs (Intel Xeon), summing to 6 s.", "Together these used 96 vCPU-seconds."]}}